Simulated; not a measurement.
{"formula": "BeP2", "space_group": "P2_1/c", "property": "Seebeck coefficient against doping and temperature", "of": {"carriers": "electrons"}, "method": {"name": "Boltzmann equation at a constant relaxation time, on HSE06's bands with spin–orbit coupling, as our own script fitted them to its levels and r²SCAN's", "program": "The DFT code and BoltzTraP2 26.3.1", "known_error": "In our only tests with gaps over 1 eV in r²SCAN, on three oxides and TiCoSb, whose gaps reach 2.2 eV, it fell short of all 14 measured coefficients, typically by a third. Our checks add no k-points between the lines that a note describes, so a value can occasionally be off by several times what they show, above all where many bands cross near an edge, as in a supercell."}, "notes": ["Each mass is that of one parabolic band with as many electrons and the same conductivity or Seebeck coefficient.", "The values without an axis are for grains of all orientations side by side. In so low a symmetry the axes are the conductivity's principal ones, which are found anew at each doping and temperature.", "While one sign of carrier conducts, the coefficient depends on how the relaxation time changes with energy, and not on its length. The second set of values has scattering in proportion to the density of states, which in doped crystals missed measurements by more, nearly always falling short, and sometimes had the wrong sign.", "The highest power factor is sought among the dopings of 10¹⁷ to 10²¹ per cm³ that give the coefficient the carriers' own sign, and leave the Fermi level within 0.5 eV of the gap.", "Doping only moves the Fermi level in the static crystal's bands, which is crude at 10²¹ per cm³. Phonon drag and polarons are left out, and whether the crystal can be so doped or so heated isn't calculated.", "The remaining notes are on the crystal's structure and ground state.", "The gap in r²SCAN is typically 20 to 30% too narrow, by our tests."], "structure": {"cell": {"a": 8.202, "b": 6.884, "c": 7.078, "beta": 102.45}, "sites": [["Be", "4e", 0.0906, 0.2495, 0.3974], ["Be", "4e", 0.3876, 0.5944, 0.2224], ["P", "4e", 0.057, 0.7464, 0.8894], ["P", "4e", 0.2367, 0.5129, 0.4303], ["P", "4e", 0.24, 0.5105, 0.9386], ["P", "4e", 0.3889, 0.5808, 0.7213]], "relaxed_in": "r²SCAN", "starting_structure": "a guess, made by putting other elements into another crystal's structure, and relaxing or resizing it with learned potentials"}, "values": {"net_doping_per_cm3": [1e+18, 1e+19, 1e+20, 1e+21], "seebeck_coefficient_microvolt_per_K": {"300 K": [-506, -310, -134, -36], "600 K": [-599, -401, -212, -74], "900 K": [-655, -458, -264, -106]}, "seebeck_coefficient_with_scattering_by_density_of_states_microvolt_per_K": {"300 K": [-460, -264, -91, -1], "600 K": [-547, -350, -164, -26], "900 K": [-600, -402, -211, -57]}, "seebeck_coefficient_by_axis_microvolt_per_K": {"best conducting": {"300 K": [-511, -315, -141, -35], "600 K": [-608, -410, -220, -71], "900 K": [-662, -464, -269, -102]}, "second": {"300 K": [-486, -289, -104, -39], "600 K": [-560, -362, -171, -86], "900 K": [-621, -424, -233, -122]}, "third": {"300 K": [-513, -316, -136, -44], "600 K": [-601, -403, -212, -80], "900 K": [-658, -460, -267, -113]}}, "conductivity_over_relaxation_time_1e18_per_ohm_m_s": {"300 K": [0.059, 0.58, 5.5, 44], "600 K": [0.053, 0.53, 5.1, 43], "900 K": [0.049, 0.49, 4.8, 41]}, "conductivity_over_relaxation_time_by_axis_1e18_per_ohm_m_s": {"best conducting": {"300 K": [0.12, 1.2, 12, 110], "600 K": [0.12, 1.2, 12, 100], "900 K": [0.11, 1.1, 11, 98]}, "second": {"300 K": [0.04, 0.39, 3.2, 12], "600 K": [0.028, 0.28, 2.4, 13], "900 K": [0.022, 0.21, 2.0, 14]}, "third": {"300 K": [0.016, 0.16, 1.5, 12], "600 K": [0.015, 0.14, 1.4, 12], "900 K": [0.013, 0.13, 1.3, 12]}}, "undoped_seebeck_coefficient_microvolt_per_K": {"900 K": 0}, "undoped_seebeck_coefficient_with_scattering_by_density_of_states_microvolt_per_K": {"900 K": 18}, "undoped_seebeck_coefficient_by_axis_microvolt_per_K": {"best conducting": {"900 K": -23}, "second": {"900 K": 235}, "third": {"900 K": -373}}, "undoped_conductivity_over_relaxation_time_1e18_per_ohm_m_s": {"900 K": 0.00026}, "undoped_conductivity_over_relaxation_time_by_axis_1e18_per_ohm_m_s": {"best conducting": {"900 K": 0.00058}, "second": {"900 K": 0.00014}, "third": {"900 K": 5.3e-05}}, "undoped_carriers_of_each_sign_per_cm3": {"900 K": 2600000000000000.0}, "fermi_level_above_the_conduction_band_bottom_eV": {"300 K": [-0.09, -0.03, 0.06, 0.29], "600 K": [-0.23, -0.11, 0.02, 0.27], "900 K": [-0.4, -0.22, -0.03, 0.25]}, "conductivity_mass_in_electron_masses": {"300 K": [0.48, 0.48, 0.51, 0.64], "600 K": [0.53, 0.53, 0.55, 0.66], "900 K": [0.58, 0.58, 0.59, 0.68]}, "seebeck_mass_in_electron_masses": {"300 K": [1.1, 1.1, 1.1, 1.2], "600 K": [1.1, 1.1, 1.1, 1.3], "900 K": [1.2, 1.2, 1.2, 1.3]}, "highest_power_factor_over_relaxation_time_1e10_W_per_m_K2_s": {"300 K": 9.8, "600 K": 26, "900 K": 47}, "doping_at_that_power_factor_per_cm3": {"300 K": 1e+20, "600 K": 3e+20, "900 K": 6e+20}, "seebeck_coefficient_at_that_power_factor_microvolt_per_K": {"300 K": -136, "600 K": -143, "900 K": -133}, "gap_of_these_bands_eV": 1.73}, "ground_state": {"method": "r²SCAN", "program": "dft", "energy_above_hull_meV_per_atom": 0, "magnetic_order": "none"}, "notes_on_the_results": {"notes": ["The bands are r²SCAN's, corrected by a fit to HSE06's own levels at 38 k-points. Near the edges the fit misses a point that is left out of it by about 3 meV, on average.", "The bands have a gap of 1.73 eV, against a gap of 1.23 eV in r²SCAN with spin–orbit coupling.", "Within 0.3 eV of their bottom, the conduction bands have minima at Γ (one valley), at the zone-boundary point k = (0.5, 0, 0) (one valley) and at Γ (one valley, 0.24 eV higher). Here k is in the reciprocal axes of the conventional cell. Valleys with a barrier of under 15 meV between them count as one. Where two bands cross, the interpolation can make the crossing look like a valley.", "The sums count the calculated bands' states within 1.2 eV of the band edges, with BoltzTraP2's limit on the Fermi function's argument (fd._FD_XMAX) set to 60. For the second set, our script finds the mean squared velocity at each energy in bins of 0.005 meV, on up to eight randomly shifted k-meshes.", "BoltzTraP2 interpolated the bands from 773 k-points that symmetry leaves distinct, and misses further points near the edges by about 1 meV. The crystal's lattice planes lie up to 8.0 Å apart, so each k-point near a band edge was put on a line of 12 across the zone, at right angles to those planes. As a check, the sums were repeated with lines of half as many, and with a Fourier series that is smoother from one line to the next, each time with other random shifts. That changes the given tables of Seebeck coefficients and conductivities by 4% or less, with a coefficient's size taken as at least 86 μV/K and at most 500.", "The undoped values hang on the gap, and the coefficient above all on the assumption that electrons and holes have the same relaxation time. At 900 K they hold only for a perfect crystal, since a real one's defects can outnumber so few carriers. At 300 and 600 K so few carriers cross the gap that they aren't given."]}, "run_times": {"this_property": ["r²SCAN+SOC single point with band energies, 7 runs (24 atoms, 24 k-points): from 19 s (bands at 6 k-points) to 2.9 min (bands at 128 k-points) on 16 vCPUs (Intel Xeon), summing to 8.5 min.", "Gaussian-process model of a hybrid's correction to the bands, 3 runs: 1 to 2 s each on 4 vCPUs (AMD EPYC), summing to 4 s.", "HSE06+SOC single point with band energies, 2 runs (24 atoms, 12 k-points, light settings): 2.6 min (bands at 14 k-points) and 3.2 min (bands at 18 k-points) on 16 vCPUs (Intel Xeon).", "r²SCAN+SOC single point with band energies, 3 runs (24 atoms, 24 k-points): from 65 s to 2.2 min (both of those: bands at 118 k-points) on 16 vCPUs (Intel Xeon), summing to 5.0 min.", "BoltzTraP2, band interpolation and Boltzmann transport, 3 runs (24 atoms, 10 bands): from 10 s (773 irreducible k-points) to 15 s (569 irreducible k-points) on 4 vCPUs (AMD EPYC), summing to 38 s.", "BoltzTraP2, band interpolation and search for valleys (24 atoms, 10 bands, 424 irreducible k-points): 4 s on 4 vCPUs (AMD EPYC).", "Together these used 5.2 vCPU-hours."]}}